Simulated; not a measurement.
{"series": "The ions of Hf(NH2)2X2, in the gas", "what_changes": "the ligand X", "about": "These values are gathered from the members' own records, and the series may have further members that aren't given here. A pair of members is compared in the methods that have both. The methods disagree on it if two put it in opposite orders, each by more than any stated margin, and it's otherwise too close to tell if one is within that margin. Signs are counted likewise. A percentage is null where the mean size is within the margin. Agreement between methods doesn't show that they're right.", "quantities": [{"quantity": "the vertical ionisation energy, in eV", "methods_and_checks": ["Single points in PySCF, in a triple-zeta basis with diffuse functions (quadruple zeta for CCSD(T)), on ωB97X-D3(BJ) structures, with a shared spin–orbit shift and, unless the value is vertical, zero-point energy. A member may never have been made. The check that follows covers only the members that are marked as within it. On 24 measured vertical ionisation energies of transition metals' compounds (d⁰ and d¹⁰ halides and oxides, metallocenes and two carbonyls), ωB97M-V is off by a mean of 0.22 eV (2.3%), which passes the limit of 5% that was set beforehand, as do its trends."], "members": [{"member": "HfCp2(NH2)2 (X = Cp)", "ωB97M-V": 7.59, "PBE0-D3(BJ)": 7.19, "r²SCAN-D4": 7.02, "B2GP-PLYP-D3(BJ)": 7.43}, {"member": "HfCl2(NH2)2 (X = Cl)", "ωB97M-V": 9.94, "PBE0-D3(BJ)": 9.68, "r²SCAN-D4": 9.43, "B2GP-PLYP-D3(BJ)": 9.88, "CCSD(T)": 9.97}, {"member": "Hf(NH2)2(NMe2)2 (X = NMe2, dimethylamido)", "ωB97M-V": 7.83, "PBE0-D3(BJ)": 7.47, "r²SCAN-D4": 7.19, "B2GP-PLYP-D3(BJ)": 7.82}], "agreement": {"margin": 0.05, "all methods": {"on_each_member's_sign": {"agree": 3, "disagree": 0}, "on_each_pair's_order": {"agree": 3, "disagree": 0}}, "PBE0-D3(BJ) against ωB97M-V": {"on_each_member's_sign": {"agree": 3, "disagree": 0}, "on_each_pair's_order": {"agree": 3, "disagree": 0}, "mean_difference": -0.34, "mean_absolute_difference_as_percent_of_the_mean_size": 4.0, "mean_absolute_difference_in_changes_between_members_as_percent_of_their_mean_size": 6.0}, "r²SCAN-D4 against ωB97M-V": {"on_each_member's_sign": {"agree": 3, "disagree": 0}, "on_each_pair's_order": {"agree": 3, "disagree": 0}, "mean_difference": -0.573, "mean_absolute_difference_as_percent_of_the_mean_size": 6.8, "mean_absolute_difference_in_changes_between_members_as_percent_of_their_mean_size": 5.5}, "B2GP-PLYP-D3(BJ) against ωB97M-V": {"on_each_member's_sign": {"agree": 3, "disagree": 0}, "on_each_pair's_order": {"agree": 3, "disagree": 0}, "mean_difference": -0.0767, "mean_absolute_difference_as_percent_of_the_mean_size": 0.9, "mean_absolute_difference_in_changes_between_members_as_percent_of_their_mean_size": 6.4}}}, {"quantity": "the adiabatic ionisation energy, in eV", "methods_and_checks": ["Single points in PySCF, in a triple-zeta basis with diffuse functions (quadruple zeta for CCSD(T)), on ωB97X-D3(BJ) structures, with a shared spin–orbit shift and, unless the value is vertical, zero-point energy. A member may never have been made. Each ion has the lowest form that any start reached. Other isomers weren't searched for, and may lie lower. The check that follows covers only the members that are marked as within it. On 23 measured adiabatic ionisation energies of transition metals' compounds (small oxides, carbonyls, Cp compounds and three monofluorides), ωB97M-V is off by a mean of 0.22 eV (2.9%), which passes the limit of 5% that was set beforehand, as do its trends."], "members": [{"member": "HfCp2(NH2)2 (X = Cp)", "ωB97M-V": 7.27, "PBE0-D3(BJ)": 6.99, "r²SCAN-D4": 6.93, "B2GP-PLYP-D3(BJ)": 7.18}, {"member": "HfCl2(NH2)2 (X = Cl)", "ωB97M-V": 9.23, "PBE0-D3(BJ)": 8.96, "r²SCAN-D4": 8.82, "B2GP-PLYP-D3(BJ)": 9.17, "CCSD(T)": 9.24}, {"member": "Hf(NH2)2(NMe2)2 (X = NMe2, dimethylamido)", "ωB97M-V": 7.09, "PBE0-D3(BJ)": 6.85, "r²SCAN-D4": 6.72, "B2GP-PLYP-D3(BJ)": 7.05}], "agreement": {"margin": 0.05, "all methods": {"on_each_member's_sign": {"agree": 3, "disagree": 0}, "on_each_pair's_order": {"agree": 3, "disagree": 0}}, "PBE0-D3(BJ) against ωB97M-V": {"on_each_member's_sign": {"agree": 3, "disagree": 0}, "on_each_pair's_order": {"agree": 3, "disagree": 0}, "mean_difference": -0.263, "mean_absolute_difference_as_percent_of_the_mean_size": 3.3, "mean_absolute_difference_in_changes_between_members_as_percent_of_their_mean_size": 1.9}, "r²SCAN-D4 against ωB97M-V": {"on_each_member's_sign": {"agree": 3, "disagree": 0}, "on_each_pair's_order": {"agree": 3, "disagree": 0}, "mean_difference": -0.373, "mean_absolute_difference_as_percent_of_the_mean_size": 4.7, "mean_absolute_difference_in_changes_between_members_as_percent_of_their_mean_size": 3.3}, "B2GP-PLYP-D3(BJ) against ωB97M-V": {"on_each_member's_sign": {"agree": 3, "disagree": 0}, "on_each_pair's_order": {"agree": 3, "disagree": 0}, "mean_difference": -0.0633, "mean_absolute_difference_as_percent_of_the_mean_size": 0.8, "mean_absolute_difference_in_changes_between_members_as_percent_of_their_mean_size": 2.3}}}, {"quantity": "the adiabatic electron affinity, in eV", "methods_and_checks": ["Single points in PySCF, in a triple-zeta basis with diffuse functions (quadruple zeta for CCSD(T)), on ωB97X-D3(BJ) structures, with a shared spin–orbit shift and, unless the value is vertical, zero-point energy. A member may never have been made. Each ion has the lowest form that any start reached. Other isomers weren't searched for, and may lie lower. The check that follows covers only the members that are marked as within it. On 36 measured adiabatic electron affinities of transition metals' compounds (mostly oxides and carbonyls, with only two halides), ωB97M-V is off by a mean of 0.20 eV (9.8%), which passes the limit of 12% that was set beforehand, as do its trends."], "members": [{"member": "HfCp2(NH2)2 (X = Cp)", "note": "In ωB97M-V the anion lies above the neutral and a free electron, so it's at best metastable. HfCp2(NH2)2⁻ holds its electron so weakly that more diffuse functions might bind it markedly more.", "ωB97M-V": -0.69, "PBE0-D3(BJ)": -0.62, "r²SCAN-D4": -0.57, "B2GP-PLYP-D3(BJ)": -0.7}, {"member": "HfCl2(NH2)2 (X = Cl)", "ωB97M-V": 0.2, "PBE0-D3(BJ)": 0.16, "r²SCAN-D4": 0.2, "B2GP-PLYP-D3(BJ)": 0.17, "CCSD(T)": 0.27}, {"member": "Hf(NH2)2(NMe2)2 (X = NMe2, dimethylamido)", "note": "No form of Hf(NH2)2(NMe2)2⁻ was found that holds its electron and lies less than 1 eV above Hf(NH2)2(NMe2)2, in ωB97X-D3(BJ) and without zero-point energy."}], "agreement": {"margin": 0.05, "all methods": {"on_each_member's_sign": {"agree": 2, "disagree": 0}, "on_each_pair's_order": {"agree": 1, "disagree": 0}}, "PBE0-D3(BJ) against ωB97M-V": {"on_each_member's_sign": {"agree": 2, "disagree": 0}, "on_each_pair's_order": {"agree": 1, "disagree": 0}, "mean_difference": 0.015, "mean_absolute_difference_as_percent_of_the_mean_size": 12.4, "mean_absolute_difference_in_changes_between_members_as_percent_of_their_mean_size": 12.4}, "r²SCAN-D4 against ωB97M-V": {"on_each_member's_sign": {"agree": 2, "disagree": 0}, "on_each_pair's_order": {"agree": 1, "disagree": 0}, "mean_difference": 0.06, "mean_absolute_difference_as_percent_of_the_mean_size": 13.5, "mean_absolute_difference_in_changes_between_members_as_percent_of_their_mean_size": 13.5}, "B2GP-PLYP-D3(BJ) against ωB97M-V": {"on_each_member's_sign": {"agree": 2, "disagree": 0}, "on_each_pair's_order": {"agree": 1, "disagree": 0}, "mean_difference": -0.02, "mean_absolute_difference_as_percent_of_the_mean_size": 4.5, "mean_absolute_difference_in_changes_between_members_as_percent_of_their_mean_size": 2.2}}}, {"quantity": "the peak of the total cross section for ionisation by electrons, in Å²", "methods_and_checks": ["The binary-encounter-Bethe (BEB) model, on PySCF's Hartree–Fock orbitals with its threshold moved to DFT's ionisation energy, or on G₀W₀'s levels from ωB97X-D3(BJ). Both have core potentials beyond Ne. On 1 measured peak cross section of a transition metal's compound, BEB on Hartree–Fock's levels is off by 0.30 Å² (2.0%), but that is too few to judge."], "members": [{"member": "HfCp2(NH2)2 (X = Cp)", "BEB on Hartree–Fock's levels": 31.1, "BEB on G₀W₀'s levels": 35.7}, {"member": "HfCl2(NH2)2 (X = Cl)", "BEB on Hartree–Fock's levels": 14.9, "BEB on G₀W₀'s levels": 16.9}, {"member": "Hf(NH2)2(NMe2)2 (X = NMe2, dimethylamido)", "BEB on Hartree–Fock's levels": 25.0, "BEB on G₀W₀'s levels": 28.8}], "agreement": {"BEB on G₀W₀'s levels against BEB on Hartree–Fock's levels": {"on_each_member's_sign": {"agree": 3, "disagree": 0}, "on_each_pair's_order": {"agree": 3, "disagree": 0}, "mean_difference": 3.47, "mean_absolute_difference_as_percent_of_the_mean_size": 14.6, "mean_absolute_difference_in_changes_between_members_as_percent_of_their_mean_size": 16.0}}}, {"quantity": "the mean static electronic polarisability, in Å³", "methods_and_checks": ["ωB97M-V without its VV10 term, in PySCF, with all electrons in x2c-TZVPPall and diffuse functions. The polarisability is the electronic part alone, from the dipole in small static fields. The check that follows covers only the members that are marked as within it. On 16 measured polarisabilities (of hydrides, halides, three metallocenes and OsO4), ωB97M-V is off by a mean of 0.31 Å³ (3.6%), which passes the limit of 6% that was set beforehand, as do its trends."], "members": [{"member": "HfCp2(NH2)2 (X = Cp)", "ωB97M-V": 23.3}, {"member": "HfCl2(NH2)2 (X = Cl)", "ωB97M-V": 12.8}, {"member": "Hf(NH2)2(NMe2)2 (X = NMe2, dimethylamido)", "ωB97M-V": 19.6}]}]}